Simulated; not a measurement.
{"formula": "Sr2Ir2AlSi", "space_group": "P4mm", "property": "orbital make-up of the electronic states", "method": {"name": "r²SCAN, with Löwdin's projections of the states", "program": "our DFT code", "known_error": "In our tests on 61 crystals, our DFT code and VASP agreed within 0.05 eV on a centre and 1 point on a share nine times in ten, but another choice of orbitals often changes a share by 10 to 60% of itself, and typically moves a centre by 0.1 eV, or by 0.3 for an early metal's d and 0.7 for a metal's p."}, "notes": ["Our DFT code projects the states on free atoms' orbitals, made orthogonal by Löwdin's method, and our own script averages over energy, so counts and shares are approximate.", "A shell's centre is the mean energy of the middle 80% of its filled states, over all its element's atoms, and its marks are the means around their 10% and 90% points. Its count includes its share of the bonds, so a formally empty shell has one too.", "Energies are from the Fermi level, and states are counted down to −12 eV, or −17 for Al 3p and Si 3p. A shell may have gaps between its marks, so its centre is a mean and needn't be a level. Weight in a distant band can pull a mark far out, and the centre too.", "Densities of states are of both spins, and are converged to about 5%, except beside narrow peaks and in dips. Those at the Fermi level are averaged over about 0.1 eV, so beside a steep edge they take in its tail.", "The rest of the states lies in shells that aren't named, such as most elements' outer s, or in no orbital, as between the atoms. Most metals' empty p shells aren't projected on, so their neighbours' counts and shares take in part of that weight.", "The empty d shell of Sr is projected on for the shares, and not for the counts.", "The d shell of Sr is wide enough to take in part of the neighbours' states, so its weight at the Fermi level can be too high.", "These states are calculated without spin–orbit coupling, which would split Ir 5d."], "values": {"filled_shells": {"Ir 5d": {"electrons_per_atom": 8.3, "centre_eV": -3.25, "lower_mark_eV": -5.5, "upper_mark_eV": -1.5}, "Al 3p": {"electrons_per_atom": 2.5, "centre_eV": -2.66, "lower_mark_eV": -5.4, "upper_mark_eV": -0.6}, "Si 3p": {"electrons_per_atom": 3.1, "centre_eV": -3.6, "lower_mark_eV": -5.9, "upper_mark_eV": -0.9}}, "states_at_the_fermi_level_per_eV_per_atom": 0.45, "mean_states_per_eV_per_atom_in_ranges_from_the_fermi_level": {"−1.5 to 0 eV": 0.45, "−0.3 to 0 eV": 0.44, "0 to 0.3 eV": 0.58, "0 to 1.5 eV": 0.63}, "shares_at_the_fermi_level_percent": {"Sr 4d": 46, "Ir 5d": 17, "Al 3p": 12, "Si 3p": 11, "the rest": 14}, "states_at_the_fermi_level_per_eV_per_atom_of_its_element": {"Sr 4d": 0.63, "Ir 5d": 0.23, "Al 3p": 0.33, "Si 3p": 0.29}}, "structure": {"cell": {"a": 4.257, "c": 7.854}, "sites": [["Sr", "1a", 0, 0, 0], ["Sr", "1b", 0.5, 0.5, 0.3707], ["Ir", "2c", 0.5, 0, 0.6946], ["Al", "1a", 0, 0, 0.531], ["Si", "1b", 0.5, 0.5, 0.8352]], "relaxed_in": "r²SCAN", "starting_structure": "a calculated one from the Open Quantum Materials Database"}, "ground_state": {"method": "r²SCAN", "program": "our DFT code", "energy_above_hull_meV_per_atom": 27, "magnetic_order": "none"}, "notes_on_the_results": {"notes": ["Within 1.5 eV of the Fermi level the density of states, per eV and atom and averaged over about 0.1 eV, is highest (1.13) at +1.05 eV. Within 1.5 eV of the Fermi level it is lowest (0.16) at −0.55 eV."]}, "run_times": {"this_property": ["Our DFT code, r²SCAN single point with density of states, 2 runs (6 atoms, 320 k-points, 2,304-point k-mesh for the density of states): 56 s each on 4 vCPUs (AMD EPYC).", "Of these, the runs added for the analysis of the shells (methods run: r²SCAN) used 3.7 vCPU-minutes.", "Of these, the runs added for the analysis of the Fermi level (methods run: r²SCAN) used 3.7 vCPU-minutes.", "A calculation may also rest on runs that weren't added for it."]}}